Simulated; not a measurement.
{"formula": "Sr2Ni3AuSb4", "space_group": "P-4m2", "property": "Bader charges", "method": {"name": "r²SCAN, with Bader's analysis of the density", "program": "our DFT code", "known_error": "In our tests on over 100 crystals, our DFT code's and VASP's mean charges of an element differed by 0.01 e in the median, and by about 0.3 e at most, in perchlorates, where our DFT code's match a calculation with all the electrons."}, "notes": ["Sites are numbered by element in the order of the structure's list, and are given only where an element's atoms differ by 0.05 e or more.", "A Bader charge is not an oxidation state: in a salt it's usually smaller, and in an alloy it also counts how the atoms share the space.", "Our own script averages the atoms' charges, and gives any maximum of the density on a bond between two like atoms of a non-metal or metalloid to those atoms.", "Electrons between the atoms, as in an electride, count as an atom's unless the density has a maximum there.", "The values leave out spin–orbit coupling."], "structure": {"cell": {"a": 4.571, "c": 10.407}, "sites": [["Sr", "2g", 0, 0.5, 0.2473], ["Ni", "1a", 0, 0, 0], ["Ni", "2g", 0, 0.5, 0.615], ["Au", "1b", 0.5, 0.5, 0], ["Sb", "1c", 0.5, 0.5, 0.5], ["Sb", "1d", 0, 0, 0.5], ["Sb", "2g", 0, 0.5, 0.8583]], "relaxed_in": "r²SCAN", "starting_structure": "a calculated one from the Alexandria database"}, "values": {"mean_charges_e": {"Sr": 1.41, "Ni": -0.32, "Au": -0.77, "Sb": -0.27}, "charges_of_unlike_sites_e": {"Ni1": -0.14, "Ni2": -0.4, "Sb1": -0.22, "Sb2": -0.22, "Sb3": -0.33}, "mean_basin_volumes_Å3": {"Sr": 18.7, "Ni": 16.5, "Au": 24.5, "Sb": 26.5}}, "ground_state": {"method": "r²SCAN", "program": "our DFT code", "energy_above_hull_meV_per_atom": 72, "magnetic_order": "none"}, "run_times": {"this_property": ["Our DFT code, r²SCAN single point with Bader charges (10 atoms, 384 k-points): 87 s on 4 vCPUs (Intel Xeon)."]}}